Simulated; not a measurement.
{"material": "ZrSe₃ on ZrSe₂", "family": "stacked monolayers of unlike semiconductors", "design": {"first": "ZrSe2", "second": "ZrSe3"}, "what": "The band offsets of one monolayer on another. The barrier for an electron is the second sheet's conduction edge less the first's, and for a hole the first's valence edge less the second's. Where a sheet's two faces are of different elements, the one named last faces the other sheet. A polar sheet's free structure may be given either way up. No sheet's stability was tested. Structures are Cartesian, in Å.", "method": "Each free sheet is relaxed in r²SCAN+rVV10 within its structure type, after a rough relaxation in PBEsol. Its band edges against the vacuum are HSE06's, with r²SCAN's shift by spin–orbit coupling. A slightly strained common cell, relaxed in r²SCAN+rVV10, adds the dipole that joining makes. It stands for a twisted or incommensurate stack, on which the spacing and binding depend. The sheets' mixing of states and screening of each other are left out, as are excitons, and an alloy is one ordered cell. All is in VASP, without spin polarisation.", "check_against_measurements": {"summary": "No barrier for electrons was scored against a measurement in this family. Five between dichalcogenides of Mo, W or Pt were missed by 0.07 eV on average (Baranowski 2017, Li 2021, Catanzaro 2023, Zhao 2024, Zhang 2025). The one that was found for another sheet, from MoS₂ into BN, is converted from two measurements for holes that disagree (Xing 2020, Huberich 2026), and the calculation is 1.3 eV under their mean. The barrier for holes failed its check, mostly through doubtful measurements that it missed by up to 2.8 eV, as from WSe₂ into SnS₂ (Zribi 2019). It was 0.4 to 0.5 eV too small into BN from three dichalcogenides (Ulstrup 2019, Sushko 2020, Magorrian 2022), and 0.4 too large from MoSe₂ into PbI₂ (Xiao 2020). From WS₂ into GaS it is 0.97 eV, against 0.58 for stoichiometric GaS and 0.92 for a sulphur-poor film (Lu 2021). The least change below is a guess from those misses. No binding energy was checked.", "properties": {"barrier for electrons": {"bar": "unchecked", "least_change_taken_as_resolved": "0.6 eV"}}, "failed": {"barrier for holes": "an error in a change of 1.12 eV, against a bar of 0.35 and 1.07 for predicting no change, mostly through three doubtful measurements among nine"}}, "caution": "Some of these results are doubtful; see the notes after them.", "first": {"name": "ZrSe2", "formula": "ZrSe2", "structure_type": "octahedra, like CdI₂", "edges_against_the_facing_vacuum_eV": {"r2SCAN": {"valence": -5.984, "conduction": -5.126}, "HSE06": {"valence": -6.212, "conduction": -4.981}, "HSE06_with_spin_orbit_shift": {"valence": -6.053, "conduction": -4.978}}, "edges_in_this_cell's_zone": ["Γ", "M"], "gap_eV": 1.075, "least_direct_gap_eV": 1.757, "vacuum_rise_from_far_to_facing_side_eV": -0.0, "before_relaxing": {"symbols": ["Se", "Zr", "Se"], "cell": [[3.8896, 0.0, 0.0], [-1.9448, 3.368492, 0.0], [0.0, 0.0, 17.069465]], "positions": [[0.0, 2.245662, 7.0], [0.0, 0.0, 8.534733], [1.9448, 1.122831, 10.069465]]}, "relaxed": {"symbols": ["Se", "Zr", "Se"], "cell": [[3.796468, 0.0, 0.0], [-1.898234, 3.287837, 0.0], [0.0, 0.0, 17.132523]], "positions": [[-0.0, 2.191892, 7.0], [-0.0, 0.0, 8.566262], [1.898234, 1.095946, 10.132523]]}}, "second": {"name": "ZrSe3", "formula": "ZrSe3", "structure_type": "chains of trigonal prisms, like ZrSe₃", "edges_against_the_facing_vacuum_eV": {"r2SCAN": {"valence": -5.631, "conduction": -4.781}, "HSE06": {"valence": -5.872, "conduction": -4.564}, "HSE06_with_spin_orbit_shift": {"valence": -5.779, "conduction": -4.558}}, "edges_in_this_cell's_zone": ["Γ", "0.58 Å⁻¹ from Γ"], "gap_eV": 1.222, "least_direct_gap_eV": 1.316, "vacuum_rise_from_far_to_facing_side_eV": 0.0, "before_relaxing": {"symbols": ["Zr", "Se", "Se", "Se", "Zr", "Se", "Se", "Se"], "cell": [[3.77, 0.0, 0.0], [0.0, 5.41, 0.0], [0.0, 0.0, 20.20238]], "positions": [[2.8275, 0.740069, 8.630233], [0.9425, 1.890623, 7.0], [2.8275, 3.430398, 9.604625], [0.9425, 4.950692, 7.056215], [0.9425, 3.436459, 11.572147], [0.9425, 0.74613, 10.597755], [2.8275, 2.285904, 13.20238], [2.8275, 4.635835, 13.146165]]}, "relaxed": {"symbols": ["Zr", "Se", "Se", "Se", "Zr", "Se", "Se", "Se"], "cell": [[3.763781, 0.0, 0.0], [0.0, 5.453173, 0.0], [0.0, 0.0, 20.240007]], "positions": [[2.822836, 0.739144, 8.64573], [0.940945, 1.901928, 7.0], [2.822836, 3.465939, 9.609542], [0.940945, 5.005818, 7.026639], [0.940945, 3.470714, 11.594277], [0.940945, 0.743919, 10.630465], [2.822836, 2.307929, 13.240007], [2.822836, 4.657212, 13.213368]]}}, "alignment": "type II, with electrons in ZrSe₂ and holes in ZrSe₃, 0.90 eV apart", "barriers_from_first_into_second_eV": {"electron": 0.323, "hole": -0.176}, "stack": {"principal_strains": [[0.0058, -0.0123], [0.0127, -0.0057]], "spacing_A": 3.477, "rigid_binding_meV_per_A2": 14.89, "rise_of_second_sheet_by_the_dipole_eV": -0.097, "before_relaxing": {"symbols": ["Se", "Zr", "Se", "Se", "Zr", "Se", "Se", "Zr", "Se", "Se", "Zr", "Se", "Se", "Zr", "Se", "Se", "Zr", "Se", "Se", "Zr", "Se", "Se", "Zr", "Se", "Se", "Zr", "Se", "Se", "Zr", "Se", "Zr", "Se", "Se", "Se", "Zr", "Se", "Se", "Se", "Zr", "Se", "Se", "Se", "Zr", "Se", "Se", "Se", "Zr", "Se", "Se", "Se", "Zr", "Se", "Se", "Se", "Zr", "Se", "Se", "Se", "Zr", "Se", "Se", "Se", "Zr", "Se", "Se", "Se", "Zr", "Se", "Se", "Se", "Zr", "Se", "Se", "Se", "Zr", "Se", "Se", "Se"], "cell": [[6.600858, 0.0, 0.0], [-0.212849, 18.786214, 0.0], [0.0, 0.0, 26.64853]], "positions": [[4.230293, 15.02897, 7.0], [3.108864, 16.907592, 8.566262], [2.030007, 15.028971, 10.132523], [0.951149, 13.150349, 7.0], [-0.17028, 15.028971, 8.566262], [5.35172, 13.150349, 10.132523], [4.272863, 11.271728, 7.0], [3.151434, 13.15035, 8.566262], [2.072576, 11.271728, 10.132523], [0.993719, 9.393106, 7.0], [-0.12771, 11.271728, 8.566262], [5.39429, 9.393107, 10.132523], [4.315432, 7.514485, 7.0], [3.194004, 9.393107, 8.566262], [2.115146, 7.514485, 10.132523], [1.036288, 5.635864, 7.0], [-0.08514, 7.514485, 8.566262], [5.43686, 5.635864, 10.132523], [4.358002, 3.757242, 7.0], [3.236574, 5.635864, 8.566262], [2.157716, 3.757242, 10.132523], [1.078858, 1.878621, 7.0], [-0.04257, 3.757243, 8.566262], [5.47943, 1.878621, 10.132523], [4.400572, -1e-06, 7.0], [3.279144, 1.878621, 8.566262], [2.200286, -0.0, 10.132523], [0.908579, 16.907592, 7.0], [0.0, 0.0, 8.566262], [5.30915, 16.907592, 10.132523], [3.510868, 13.052509, 18.0028], [5.539175, 13.950394, 19.64853], [5.729061, 11.486871, 17.038988], [1.463269, 12.16824, 19.621891], [0.214493, 13.049648, 15.054253], [4.597158, 14.615285, 16.018065], [4.787043, 12.151763, 13.408523], [6.698137, 10.802881, 13.435162], [1.346057, 9.921473, 18.0028], [3.374364, 10.819358, 19.64853], [3.56425, 8.355835, 17.038988], [5.899316, 9.037205, 19.621891], [4.65054, 9.918612, 15.054253], [2.432347, 11.484249, 16.018065], [2.622232, 9.020727, 13.408523], [4.533326, 7.671845, 13.435162], [5.782103, 6.790437, 18.0028], [1.209553, 7.688323, 19.64853], [1.399439, 5.2248, 17.038988], [3.734505, 5.906169, 19.621891], [2.485729, 6.787576, 15.054253], [0.267536, 8.353214, 16.018065], [0.457421, 5.889692, 13.408523], [2.368515, 4.540809, 13.435162], [3.617292, 3.659402, 18.0028], [5.6456, 4.557287, 19.64853], [5.835485, 2.093764, 17.038988], [1.569694, 2.775134, 19.621891], [0.320918, 3.656541, 15.054253], [4.703583, 5.222178, 16.018065], [4.893468, 2.758656, 13.408523], [6.804562, 1.409774, 13.435162], [1.452481, 0.528366, 18.0028], [3.480789, 1.426251, 19.64853], [3.457825, 17.748942, 17.038988], [5.792891, 18.430312, 19.621891], [4.756965, 0.525505, 15.054253], [2.538772, 2.091143, 16.018065], [2.515807, 18.413834, 13.408523], [4.426902, 17.064952, 13.435162], [5.675679, 16.183544, 18.0028], [1.103128, 17.081429, 19.64853], [1.293014, 14.617907, 17.038988], [3.62808, 15.299276, 19.621891], [2.379304, 16.180683, 15.054253], [0.161111, 17.746321, 16.018065], [0.350996, 15.282798, 13.408523], [2.262091, 13.933916, 13.435162]]}, "relaxed": {"symbols": ["Se", "Zr", "Se", "Se", "Zr", "Se", "Se", "Zr", "Se", "Se", "Zr", "Se", "Se", "Zr", "Se", "Se", "Zr", "Se", "Se", "Zr", "Se", "Se", "Zr", "Se", "Se", "Zr", "Se", "Se", "Zr", "Se", "Zr", "Se", "Se", "Se", "Zr", "Se", "Se", "Se", "Zr", "Se", "Se", "Se", "Zr", "Se", "Se", "Se", "Zr", "Se", "Se", "Se", "Zr", "Se", "Se", "Se", "Zr", "Se", "Se", "Se", "Zr", "Se", "Se", "Se", "Zr", "Se", "Se", "Se", "Zr", "Se", "Se", "Se", "Zr", "Se", "Se", "Se", "Zr", "Se", "Se", "Se"], "cell": [[6.600858, 0.0, 0.0], [-0.212849, 18.786214, 0.0], [0.0, 0.0, 26.836077]], "positions": [[4.239792, 15.033047, 7.004273], [3.108982, 16.906628, 8.571871], [2.026583, 15.0291, 10.144196], [0.962423, 13.156196, 7.006715], [6.431505, 15.031452, 8.575467], [5.348116, 13.149032, 10.150806], [4.28129, 11.276634, 7.00946], [3.152217, 13.148296, 8.580471], [2.06803, 11.269783, 10.163254], [1.000999, 9.399531, 7.011677], [6.475439, 11.27305, 8.581594], [5.386479, 9.388128, 10.159921], [4.322031, 7.521131, 7.009012], [3.193787, 9.392178, 8.583697], [2.107423, 7.504461, 10.157981], [1.043401, 5.643099, 7.007395], [6.513001, 7.509952, 8.584441], [5.426261, 5.626864, 10.156952], [4.366044, 3.76729, 7.003902], [3.235257, 5.633375, 8.58022], [2.148259, 3.746617, 10.146151], [1.085678, 1.885845, 7.000676], [6.55621, 3.753198, 8.576101], [5.470963, 1.869851, 10.139107], [4.195035, 18.793248, 7.000826], [3.277509, 1.877751, 8.571512], [2.191867, -0.003422, 10.137535], [0.916861, 16.912136, 7.0], [-0.000353, -0.001982, 8.57045], [5.306192, 16.902756, 10.14336], [3.510812, 13.053213, 18.201846], [5.548276, 13.950857, 19.836013], [5.729383, 11.487169, 17.225122], [1.457837, 12.163914, 19.812972], [0.210396, 13.046738, 15.245327], [4.596497, 14.61506, 16.224851], [4.7696, 12.141759, 13.618969], [0.101572, 10.806999, 13.628769], [1.346483, 9.922274, 18.201112], [3.384315, 10.821483, 19.835818], [3.564241, 8.355357, 17.225225], [5.893973, 9.034347, 19.812711], [4.651656, 9.915242, 15.246405], [2.431427, 11.483235, 16.223756], [2.616071, 9.026501, 13.612397], [4.533633, 7.671291, 13.625299], [5.78231, 6.790643, 18.203255], [1.218466, 7.690255, 19.835672], [1.398379, 5.224062, 17.22497], [3.729513, 5.902717, 19.812758], [2.485753, 6.792083, 15.248687], [0.266274, 8.354196, 16.224769], [0.454387, 5.891466, 13.605291], [2.381806, 4.549898, 13.655126], [3.617928, 3.660656, 18.201755], [5.654754, 4.557918, 19.836077], [5.836784, 2.095089, 17.226124], [1.564369, 2.77107, 19.812871], [0.321542, 3.658341, 15.245785], [4.703617, 5.223227, 16.224839], [4.883506, 2.761996, 13.618375], [0.208694, 1.414221, 13.629079], [1.453413, 0.52913, 18.201975], [3.4908, 1.428424, 19.835837], [3.457388, 17.748356, 17.226337], [5.787536, 18.427278, 19.812625], [4.758837, 0.527434, 15.251433], [2.538296, 2.090825, 16.224312], [2.507138, 18.41536, 13.635184], [4.42673, 17.062843, 13.64882], [5.675391, 16.183649, 18.203479], [1.11209, 17.083292, 19.835523], [1.291337, 14.615402, 17.225536], [3.623114, 15.295809, 19.812808], [2.376141, 16.177268, 15.252241], [0.159773, 17.747365, 16.226014], [0.343372, 15.282338, 13.606431], [2.266105, 13.932646, 13.641268]]}}, "notes_on_the_results": {"warnings": ["One barrier is too near zero for this method to settle the type of alignment."]}, "run_times": ["r²SCAN+rVV10 relaxation of a free sheet in VASP, on 8×8 k-points (3 atoms): 303 s on 16 vCPUs (Intel Xeon).", "r²SCAN and HSE06 bands of a free sheet in VASP, on 12×12 k-points (3 atoms): 206 s on 16 vCPUs (AMD EPYC).", "r²SCAN bands of a free sheet with spin–orbit coupling in VASP, on 24×24 k-points (3 atoms): 168 s on 16 vCPUs (AMD EPYC).", "r²SCAN+rVV10 relaxation of a free sheet in VASP, on 9×6 k-points (8 atoms): 1,345 s on 16 vCPUs (Intel Xeon).", "r²SCAN and HSE06 bands of a free sheet in VASP, on 12×10 k-points (8 atoms): 1,225 s on 60 vCPUs (Intel Xeon).", "r²SCAN bands of a free sheet with spin–orbit coupling in VASP, on 12×10 k-points (8 atoms): 183 s on 60 vCPUs (Intel Xeon).", "r²SCAN+rVV10 search for the stack's spacing in VASP, on 4×2 k-points (78 atoms): 1,591 s on 60 vCPUs (Intel Xeon).", "r²SCAN+rVV10 relaxation of the stack in VASP, on 4×2 k-points (78 atoms): 1,657 s on 60 vCPUs (Intel Xeon).", "r²SCAN+rVV10 energy and dipole of the stack in VASP, on 4×2 k-points (78 atoms): 666 s on 60 vCPUs (Intel Xeon).", "r²SCAN+rVV10 energy and dipole of the stack's lower sheet in VASP, on 4×2 k-points (30 atoms): 366 s on 60 vCPUs (Intel Xeon).", "r²SCAN+rVV10 energy and dipole of the stack's upper sheet in VASP, on 4×2 k-points (48 atoms): 717 s on 60 vCPUs (AMD EPYC)."]}